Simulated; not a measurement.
{"formula": "NaBiHgCl6", "space_group": "P-31c", "property": "orbital make-up of the electronic states", "method": {"name": "r²SCAN+rVV10, with Löwdin's projections of the states", "program": "our DFT code", "known_error": "In our tests on 61 crystals, our DFT code and VASP agreed within 0.05 eV on a centre and 1 point on a share nine times in ten, but another choice of orbitals often changes a share by 10 to 60% of itself, and typically moves a centre by 0.1 eV, or by 0.3 for an early metal's d and 0.7 for a metal's p."}, "notes": ["Our DFT code projects the states on free atoms' orbitals, made orthogonal by Löwdin's method, and our own script averages over energy, so counts and shares are approximate.", "A shell's centre is the mean energy of the middle 80% of its filled states, over all its element's atoms, and its marks are the means around their 10% and 90% points. Its count includes its share of the bonds, so a formally empty shell has one too.", "Energies are from the valence-band top, and states are counted down to −17 eV. A shell may have gaps between its marks, so its centre is a mean and needn't be a level. Weight in a distant band can pull a mark far out, and the centre too.", "The shares of the highest filled and the lowest empty state are means over any states that are degenerate with them. Those within 0.3 eV can differ, since a flatter band nearby can outweigh that state.", "These states are calculated without spin–orbit coupling, which would split Bi 6p and Hg 5d.", "The remaining notes are on the crystal's structure and ground state.", "Without spin–orbit coupling, the gap in r²SCAN+rVV10 of a compound of Pb, Bi or Po can be far wider than the real one, as it is in PbTe and Bi₂Te₃.", "With spin–orbit coupling a gap in r²SCAN+rVV10 is usually too narrow, so it needn't be nearer the real one than the gap without."], "caution": "Some of these results are doubtful; see the notes after them.", "values": {"filled_shells": {"Bi 6s": {"electrons_per_atom": 2.0, "centre_eV": -8.68, "lower_mark_eV": -12.7, "upper_mark_eV": -1.1}, "Bi 6p": {"electrons_per_atom": 1.8, "centre_eV": null, "lower_mark_eV": null, "upper_mark_eV": -2.5}, "Hg 5d": {"electrons_per_atom": 10.0, "centre_eV": -5.11, "lower_mark_eV": -5.4, "upper_mark_eV": -3.2}, "Cl 3p": {"electrons_per_atom": 5.5, "centre_eV": -1.57, "lower_mark_eV": -3.6, "upper_mark_eV": -0.4}}, "shares_within_0.3_eV_of_the_valence_band_top_percent": {"Cl 3p": 84, "Bi 6s": 10, "Hg 5d": 5, "the rest": 1}, "shares_within_0.3_eV_of_the_conduction_band_bottom_percent": {"Cl 3p": 33, "Bi 6p": 2, "the rest": 65}, "shares_of_the_highest_filled_state_percent": {"Cl 3p": 84, "Bi 6s": 11, "Hg 5d": 4, "the rest": 1}, "shares_of_the_lowest_empty_state_percent": {"Cl 3p": 30, "Bi 6s": 1, "the rest": 68}}, "structure": {"cell": {"a": 6.835, "c": 12.084}, "sites": [["Na", "2b", 0, 0, 0], ["Bi", "2c", "1/3", "2/3", 0.25], ["Hg", "2d", "2/3", "1/3", 0.25], ["Cl", "12i", 0.0048, 0.3487, 0.6248]], "relaxed_in": "r²SCAN+rVV10", "starting_structure": "a calculated one from the Alexandria database"}, "ground_state": {"method": "r²SCAN+rVV10", "program": "our DFT code", "energy_above_hull_meV_per_atom": 19, "magnetic_order": "none"}, "notes_on_the_results": {"notes": ["Part of Bi 6p lies far down, among the s bands, which pull its lower mark down to −14.0 eV, and can pull its centre too, which comes out at −4.55 eV, so neither is given as a value.", "The rest of the states lies in shells that aren't named, such as most elements' outer s, or in no orbital, as between the atoms. At the conduction-band bottom it is so large that the named shells are a poor description. Most metals' empty p shells aren't projected on, so their neighbours' counts and shares take in part of that weight."]}, "run_times": {"this_property": ["Our DFT code, r²SCAN+rVV10 single point with density of states (18 atoms, 75 k-points, 500-point k-mesh for the density of states): 34 s on 16 vCPUs (Intel Xeon)."]}}